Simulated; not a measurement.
{"material": "amorphous Zr₅₁La₂₆Ti₁₂Si₁₁ oxide", "nominal_atomic_percent": {"La": 9.06, "O": 65.16, "Si": 3.83, "Ti": 4.18, "Zr": 17.77}, "how_its_cells_were_made": "The learned potential PET-MAD-S 1.6 cooled 6 melts of about 101 atoms (starting temperature 3600 to 4300 K) at 79 to 96 K/ps, with its pressure corrected to DFT's, to 45% of their starting temperature, and then to 300 K in a few ps. VASP, in r²SCAN+rVV10 without spin, then relaxed each glass's atoms and volume at 0 K. Springs kept the hot anions from pairing. So fast a quench leaves more disorder than a real glass has, and the composition may really crystallise or unmix.", "cell": "Number 5 of 6. One cell's values scatter about the glass's.", "atoms_in_the_cell": {"La": 10, "O": 65, "Si": 3, "Ti": 4, "Zr": 18}, "structure": {"method": "A learned potential's quench, last relaxed in r²SCAN+rVV10 by our DFT code.", "cubic_cell_side_angstrom": 11.135, "positions_angstrom": {"La": [[4.03, 4.94, 7.91], [7.69, 9.4, 7.64], [2.7, 10.83, 3.7], [2.1, 6.47, 0.03], [7.77, 5.72, 8.31], [2.19, 10.58, 10.97], [3.83, 2.8, 1.51], [10.95, 8.91, 2.12], [5.42, 1.12, 9.18], [9.02, 0.55, 11.02]], "O": [[6.53, 9.04, 5.46], [7.76, 1.05, 8.94], [4.27, 3.02, 4.3], [3.91, 6.73, 9.67], [1.7, 6.45, 8.38], [1.4, 7.2, 5.23], [2.7, 9.16, 8.81], [4.28, 7.1, 1.38], [5.62, 10.23, 8.16], [11.03, 0.79, 6.53], [6.82, 5.35, 0.65], [1.99, 9.45, 1.96], [5.93, 5.36, 6.55], [2.8, 2.01, 10.47], [1.73, 0.78, 8.4], [0.31, 3.72, 4.39], [0.28, 11.1, 3.57], [2.86, 5.05, 5.79], [10.12, 8.95, 4.62], [5.75, 2.62, 11.08], [4.62, 0.29, 5.25], [4.85, 2.53, 7.33], [9.95, 5.34, 9.54], [9.68, 1.93, 4.32], [8.36, 7.19, 6.43], [8.29, 10.96, 3.66], [6.21, 7.61, 7.86], [0.51, 3.56, 1.49], [9.26, 1.99, 1.72], [8.24, 3.36, 10.67], [1.74, 3.51, 7.87], [6.27, 0.75, 2.48], [9.96, 10.58, 8.94], [3.95, 7.12, 4.36], [2.06, 2.08, 3.1], [0.81, 8.46, 10.7], [1.85, 10.15, 6.26], [2.27, 1.58, 5.85], [8.57, 0.06, 6.46], [8.6, 7.85, 9.47], [9.06, 3.15, 7.1], [9.52, 4.85, 1.56], [3.7, 0.47, 1.52], [3.87, 4.82, 0.31], [5.86, 4.96, 9.43], [8.03, 4.0, 4.16], [9.78, 5.88, 4.07], [6.38, 6.62, 3.65], [8.59, 7.29, 1.8], [6.06, 7.72, 10.48], [2.21, 5.24, 3.41], [1.03, 4.26, 10.19], [6.39, 8.71, 1.85], [4.75, 9.64, 3.25], [6.77, 1.6, 5.03], [0.6, 6.74, 1.8], [10.48, 5.33, 6.58], [10.63, 2.22, 9.6], [4.47, 10.1, 10.59], [7.08, 10.4, 0.03], [10.97, 8.16, 7.49], [0.24, 0.54, 0.9], [3.89, 7.55, 6.95], [6.95, 3.47, 2.04], [9.55, 9.4, 0.26]], "Si": [[2.6, 6.24, 4.67], [6.91, 3.67, 0.4], [1.48, 0.52, 6.81]], "Ti": [[5.08, 7.73, 2.79], [1.45, 2.45, 9.37], [5.2, 5.99, 10.84], [5.09, 2.01, 5.6]], "Zr": [[9.39, 1.33, 7.86], [0.12, 5.14, 2.76], [7.76, 8.36, 0.33], [2.28, 3.27, 4.78], [5.68, 7.16, 5.85], [0.05, 1.71, 2.47], [7.88, 5.57, 2.64], [4.72, 8.6, 9.02], [0.41, 5.05, 8.26], [7.83, 2.03, 3.24], [9.61, 3.84, 5.31], [9.87, 10.95, 4.91], [6.31, 10.65, 4.35], [5.43, 10.47, 1.27], [2.0, 8.27, 7.2], [10.16, 7.26, 5.69], [10.2, 3.92, 11.02], [10.42, 8.74, 9.48]]}}, "density": {"method": "The volume that VASP's r²SCAN+rVV10 gave after the learned potential's quench.", "known_error": "It was 4% from the measured density (root mean square) in 45 oxide glasses and dense films.", "g_per_cm3": 5.23}, "thermal_conductivity": {"method": "Calculated by the harmonic theory of Allen and Feldman, in r²SCAN+rVV10 without spin, by our plane-wave PAW DFT code. That relaxed the cell's atoms again at its volume, to 0.003 eV/Å, and found its force constants by perturbation theory, at 500 eV and Γ. They were interpolated to 4×4×4 wavevectors, with the long-ranged forces of the Born charges. A mode's diffusivity sums its couplings to the others by the heat flux, and we gave that sum's delta function a Gaussian's standard deviation of 1.1 meV, which is four spacings of the lower half of the modes. The modes have Bose–Einstein statistics, and the structure is frozen at every temperature. Anharmonicity, the long free paths of sound waves, any electrons' heat and a film's interfaces are left out.", "known_error": "It usually reads low, and it failed its check on films. For about 55 bulk oxide glasses at room temperature, it gave a median 0.8 of the measured value, and 0.65 to 1.1 for eight in ten. About a quarter of those were measured as diffusivities, which we multiplied by our own heat capacities. For 19 oxide and nitride films the median was 0.8 too, but that range was 0.5 to 1.6, and it predicted the changes between one laboratory's films no better than assuming none. In–Zn and In–Ga–Zn oxides read 0.45 to 0.75, and no oxide of Hf or Zr could be checked. Other temperatures are nearly unchecked, and the cold values can be much lower still, as Si₃N₄'s was at 100 K.", "at_300_k_w_per_m_k": 0.806, "along_x_y_and_z_at_300_k_w_per_m_k": [0.861, 0.793, 0.763], "by_temperature_w_per_m_k": {"100 K": 0.4, "150 K": 0.558, "200 K": 0.671, "250 K": 0.75, "300 K": 0.806, "400 K": 0.875, "500 K": 0.913, "600 K": 0.936}}, "dielectric_response": {"method": "Perturbation theory in r²SCAN+rVV10 by our DFT code, on a shifted 2×2×2 mesh, with the ions' part from the harmonic modes at Γ. One soft mode can dominate that part in a cell.", "known_error": "These weren't themselves checked against measurements. In 356 oxide cells both constants were a median 2% above those of a method in VASP, whose static constant erred by about 25% against measured oxides. That one was 1.6 to 1.8 times too high for five of nine films with much La or Zr, and only 0.4 to 0.6 of the four highest measured constants, those of Nb₂O₅, SrTa₂O₆, LaLuO₃ and a bismuth borate.", "electronic_dielectric_constant": 4.25, "static_dielectric_constant": 20.4, "mean_born_charges_e": {"La": 4.26, "O": -2.47, "Si": 3.61, "Ti": 4.37, "Zr": 4.99}}, "run_times": ["r²SCAN+rVV10 relaxation, perturbation theory with a field and Allen–Feldman sums in our DFT code (100 atoms): 581 s on 16 vCPUs (AMD EPYC)."]}